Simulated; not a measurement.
{"formula": "LaRhTe", "space_group": "F-43m", "property": "second-order optical susceptibility", "method": {"name": "r²SCAN perturbation theory to third order, for the electrons at low frequency with the ions held, on the structure from r²SCAN+rVV10", "program": "The DFT code, with our own scripts for the figures over directions", "known_error": "In our tests on CdTe, ZnGeP₂, GaAs and ZnO, whose gaps in r²SCAN are under 1.5 eV, the largest entries were 1.2, 1.2, 1.35 and 3.2 times those measured with infrared light (ZnO's by Zu et al., arXiv:2304.14532), and a smaller entry was far rougher."}, "notes": ["The response has local fields but no excitons, and keeps r²SCAN's own gap, which is about 0.9 eV on its k-mesh, though a mesh can miss the band edges.", "d is half of χ⁽²⁾, in Voigt's notation with x, y and z along a, b and c. Symmetry, and Kleinman's at low frequency, gives the entries that aren't listed, and all change sign in the inverted crystal.", "A powder's d is Kurtz and Perry's root mean square over orientations, which ignores phase matching. The largest d is a size, without its sign.", "A direction in square brackets is a lattice vector's.", "The values leave out spin–orbit coupling.", "The remaining notes are on the crystal's structure and ground state.", "Without spin–orbit coupling, a narrow gap in r²SCAN+rVV10 of a compound of Sb, Te, Hg or Tl can be too wide as well as too narrow."], "caution": "The crystal's structure or ground state is in some doubt; see the notes after the results.", "structure": {"cell": {"a": 6.71}, "sites": [["La", "4a", 0, 0, 0], ["Rh", "4c", 0.25, 0.25, 0.25], ["Te", "4b", 0.5, 0.5, 0.5]], "relaxed_in": "r²SCAN+rVV10", "starting_structure": "a calculated one from the Alexandria database"}, "values": {"powder_d_pm_per_V": 77.3, "largest_d_with_pump_and_harmonic_polarised_alike_pm_per_V": 106, "light_polarised_for_that_d": "along [111]", "d_pm_per_V": {"d14": -91.5}, "refractive_index": 3.855, "miller_ratio_pm_per_V": 0.029}, "ground_state": {"method": "r²SCAN+rVV10", "program": "dft", "energy_above_hull_meV_per_atom": 40, "magnetic_order": "none"}, "notes_on_the_results": {"notes": ["Miller's ratio is the powder's d over the cube of the mean linear susceptibility. The run bounds its own numerical error at 0.02 pm/V in an entry of d.", "The remaining notes are on the crystal's structure and ground state.", "Another structure of this formula, one from Alexandria in space group P-6m2, lies 18 meV per atom below the crystal."]}, "run_times": {"this_property": ["r²SCAN DFPT Raman tensors and χ⁽²⁾ with their ground state (3 atoms, 5×5×5 k-mesh, 7×7×7 k-mesh for the density and further k-points of its own for the field's response): 1.9 min on 16 vCPUs (Intel Xeon)."]}}